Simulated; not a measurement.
{"formula": "Sr2Au4In2Ga", "space_group": "I4/mmm", "property": "optical response and colour of a metal", "method": {"name": "r²SCAN", "program": "dft", "known_error": "In our tests on 21 metals, its reflectance near 633 nm missed the measured one by 4 percentage points in the median, but by 19 to 28 in copper, TiN and AuAl₂, and in an earlier test by 38 in VN."}, "notes": ["The spectrum is that of independent particles, without local fields or spin–orbit coupling. The free electrons' damping isn't calculated, but taken as 0.1 eV. The transitions between bands are smeared by 0.1 eV, and their lifetimes, which would smooth peaks and dips, are left out.", "A reflectance is a flat surface's at normal incidence, and the colour is that of its mirror reflection in daylight. They and ε are means over polarisations. The film is free-standing and has that mean ε, and the sunlight is AM1.5G. The sphere is far smaller than the wavelength, and a value for a range is a mean over photon energy. The dip is the lowest clear local minimum from 390 to 750 nm, and its place is only rough.", "r²SCAN puts the filled d bands of Au too high, so any transitions from them begin too low, in a true metal by some tenths of an eV.", "The lowest plasmon is taken as the first energy at which ε₁ rises through zero with an ε₂ under 2, or under 5 if that zero is sharp. The strongest peak of energy loss can lie far higher. Over 8 eV ε₁ often grazes zero, so the plasmon can be many eV wide, and another zero could have counted. Its energy hasn't been tested against measurement."], "values": {"unscreened_plasma_energy_of_free_electrons_eV": 6.06, "least_unscreened_plasma_energy_over_polarisations_eV": 5.73, "polarisation_of_plasmon_and_onset": "along c", "lowest_plasmon_eV": 11.13, "interband_onset_eV": null, "reflectance_percent": {"450 nm": 57, "550 nm": 62, "633 nm": 71, "650 nm": 72}, "permittivity_at_633_nm": {"ε1": -11, "ε2": 11}, "dip_in_reflectance": {"wavelength_nm": 440, "reflectance_percent": 57}, "interband_ε2": {"0.5 eV": 38, "0.75 eV": 32, "1 eV": 38, "1.25 eV": 22, "1.5 eV": 15, "2 eV": 9.9, "3 eV": 10, "5 eV": 4.2}, "plasmonic_quality_−ε1/ε2_at_633_nm": 1.1, "colour_CIELAB": {"L*": 83, "a*": 5, "b*": 5, "C*": 7}, "sunlight_absorbed_by_an_opaque_piece_percent": 27, "daylight_through_a_10_nm_film_percent": 37, "width_of_hyperbolic_range_eV": 0.0, "absorption_of_a_small_sphere_in_water_um2_per_um3": {"400 to 700 nm": 23, "700 to 1350 nm": 3.5}, "mean_interband_ε2_from_800_to_2500_nm": 29}, "structure": {"cell": {"a": 6.99, "c": 8.902}, "sites": [["Sr", "4d", 0, 0.5, 0.25], ["Au", "8h", 0.2589, 0.2589, 0], ["In", "4e", 0, 0, 0.3206], ["Ga", "2a", 0, 0, 0]], "relaxed_in": "r²SCAN", "starting_structure": "a calculated one from the Alexandria database"}, "ground_state": {"method": "r²SCAN", "program": "dft", "energy_above_hull_meV_per_atom": 127, "magnetic_order": "none"}, "notes_on_the_results": {"notes": ["The free electrons' plasma energy is 6.06 eV (5.7 across c and 6.7 along c). The plasmon is given for light polarised along c, where the crystal conducts best. That polarisation's ε₁ first rises through zero at 5.56 eV, but with an ε₂ of 3.5 that is too damped to count as a plasmon. With such a loss a zero counts only if its width is under a fifth of its energy, and this one's width is more than that energy. The lowest zero that is sharp, or has little loss, is the plasmon at 11.13 eV.", "Up to 8 eV, the mean ε₂ of the transitions between bands has local peaks of 44 at 0.9 eV and 4.2 at 5.1 eV. For light polarised along c, the ε₂ of the transitions between bands is already over 1 at 0.3 eV, the lowest energy that is looked at, so no onset is given. A clear window, in which it stays under 1 just above the plasmon, is looked for only where the plasmon lies under 5 eV.", "At 633 nm, depending on the polarisation, it reflects 73% across c and 66% along c, a contrast of 7 points.", "Between 0.5 and 5 eV, a small sphere of it in water absorbs with its most prominent peak at 4.08 eV, where its cross-section for each volume is 109 μm² per μm³ and ε is −3.2 + 3.8i for the polarisation that absorbs most. The sphere's plasmon needs ε₁ near −3.5 and a small ε₂.", "From 5.57 eV to 6.32 eV, ε₁ is negative for one polarisation and positive for another. But to count as hyperbolic it has to be larger in size than ε₂ in both, and no such range is 0.05 eV wide. Within that stretch it comes nearest at 5.96 eV, where ε is −1.4 + 3.9i across c and 0.15 + 3.5i along c."]}, "run_times": {"this_property": ["r²SCAN single point with independent-particle optics (9 atoms, 7×7×7 k-mesh, 142 bands, k·p interpolation between the k-points): 74 s on 4 vCPUs (AMD EPYC)."]}}